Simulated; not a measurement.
{"formula": "Ba2MnAu3Sb4", "space_group": "P-4m2", "property": "relaxed structure and formation energy", "method": {"name": "r²SCAN+rVV10", "program": "dft"}, "notes": ["A learned potential took the relaxation's first steps, and DFT finished it. No distortion of lower symmetry was looked for, except any that an order of spins or orbitals brings, so the crystal may be unstable against one.", "The values with spin–orbit coupling rest on a further run, with no atom moved and the spins started along c. All the others leave it out.", "The hull is built from a list of measured and predicted phases of these elements, in the same method. Most of those were relaxed by a learned potential and then loosely by DFT, which in a few left the potential's cell as it was.", "In our tests the cohesive energies of 22 transition metals missed by 0.4 eV per atom on average, and a compound carries its elements' errors in proportion.", "The states at the Fermi level are averaged over about 0.1 eV.", "A label such as Au1 counts that element's sites, in the structure's order.", "Our list of phases has no other structure of this formula, so none was compared.", "r²SCAN+rVV10 can give a metal moments that are too large, or that the real one lacks, and can choose the wrong order."], "values": {"formation_energy_eV_per_atom": -0.672, "energy_above_hull_meV_per_atom": 34, "cohesive_energy_eV_per_atom": 3.73, "band_gap_eV": 0.0, "states_at_fermi_level_per_eV_per_atom": 0.14, "unenhanced_sommerfeld_coefficient_mJ_per_K2_per_mol_of_atoms": 0.32, "density_g_per_cm3": 8.87, "volume_Å3_per_atom": 26.35, "magnetic_order": "antiferromagnetic", "kind_of_order_is_decided_in_this_method": true, "net_moment_μB_per_formula_unit": 0.0, "formation_energy_with_spin_orbit_eV_per_atom": -0.674, "band_gap_with_spin_orbit_eV": 0.0, "states_at_fermi_level_with_spin_orbit_per_eV_per_atom": 0.15, "dimensions_of_bonding": 3, "is_polar": false, "nearest_neighbours_Å": {"Au–Sb": 2.72, "Mn–Sb": 2.82, "Ba–Au": 3.66}, "neighbours": {"Ba": "6 Au (4 at 3.66 and 2 at 3.72 Å), 8 Sb (4 at 3.68 and 4 at 3.71 Å) and 2 Mn at 3.72 Å [1 more Sb at 4.29 Å]", "Mn": "4 Sb at 2.82 Å, 4 Au at 3.41 Å and 4 Ba at 3.72 Å", "Au1": "4 Sb at 2.82 Å, 4 Mn at 3.41 Å and 4 Ba at 3.72 Å", "Au2": "5 Sb (1 at 2.72 and 4 at 2.83 Å) and 4 Ba at 3.66 Å", "Sb1 and Sb2": "4 Au at 2.83 Å, 4 Sb at 3.41 Å and 4 Ba at 3.71 Å [distorted cuboctahedron]", "Sb3": "3 Au (1 at 2.72 and 2 at 2.82 Å), 2 Mn at 2.82 Å and 4 Ba at 3.68 Å [1 more Ba at 4.29 Å]"}, "lowest_mixture_of_other_formulas": [{"formula": "BaAuSb", "space_group": "P6_3/mmc", "share_of_atoms": 0.6, "formation_energy_eV_per_atom": -1.061, "structure_is_from": "the Materials Project"}, {"formula": "Mn2Au3", "space_group": "I4/mmm", "share_of_atoms": 0.167, "formation_energy_eV_per_atom": -0.321, "structure_is_from": "Alexandria"}, {"formula": "Sb", "share_of_atoms": 0.167}, {"formula": "MnSb", "space_group": "P6_3/mmc", "share_of_atoms": 0.067, "formation_energy_eV_per_atom": -0.24, "structure_is_from": "the Materials Project"}], "energy_above_that_mixture_meV_per_atom": 34}, "structure": {"cell": {"a": 4.825, "c": 11.321}, "sites": [["Ba", "2g", 0, 0.5, 0.2506], ["Mn", "1a", 0, 0, 0], ["Au", "1b", 0.5, 0.5, 0], ["Au", "2g", 0, 0.5, 0.6313], ["Sb", "1c", 0.5, 0.5, 0.5], ["Sb", "1d", 0, 0, 0.5], ["Sb", "2g", 0, 0.5, 0.8713]], "relaxed_in": "r²SCAN+rVV10", "before_relaxation": {"source": "a calculated one from the Alexandria database", "space_group": "P-4m2", "cell": {"a": 4.889, "c": 11.442}, "sites": [["Ba", "2g", 0, 0.5, 0.2508], ["Mn", "1a", 0, 0, 0], ["Au", "1b", 0.5, 0.5, 0], ["Au", "2g", 0, 0.5, 0.6328], ["Sb", "1c", 0.5, 0.5, 0.5], ["Sb", "1d", 0, 0, 0.5], ["Sb", "2g", 0, 0.5, 0.8736]]}}, "notes_on_the_results": {"notes": ["The formation energy is relative to bcc Ba, antiferromagnetic δ-Mn (lower in r²SCAN+rVV10 than its usual form), fcc Au and rhombohedral Sb.", "Its electrons could fill whole bands, but these overlap the next by at least 1.25 eV."], "on_the_method": {"known_error": "On compounds with a large volume per atom in our tests, it missed measured formation enthalpies by 0.06 eV per atom and volumes by 1.7% on average. Its competing phases and elements may have used any of our builds. Put on one zero, their energies agreed within 0.13 meV per atom in nine of ten, but about one magnetic run in fifty ended in another state."}}, "run_times": {"relaxation_and_ground_state": ["The learned potential PET-OMat, first guess at the structure, which DFT may not use (10 atoms): 8 s on 4 vCPUs (AMD EPYC).", "r²SCAN+rVV10 single point, 3 runs (10 atoms, spin-polarised): from 17 s (32 k-points) to 28 s (128 k-points, light settings) on 4 vCPUs (AMD EPYC), summing to 71 s.", "r²SCAN+rVV10 single point, 7 runs (spin-polarised): from 12 s (20 atoms, 64 k-points, light settings) to 39 s (20 atoms, 200 k-points) on 16 vCPUs (AMD EPYC), summing to 2.5 min.", "r²SCAN+rVV10 relaxation, 2 runs (spin-polarised): 34 s (10 atoms, 144 k-points, 6 steps) and 42 s (20 atoms, 72 k-points, 5 steps) on 16 vCPUs (AMD EPYC).", "r²SCAN+rVV10 single point with band energies (20 atoms, 200 k-points, bands at 58 k-points, spin-polarised): 90 s on 16 vCPUs (AMD EPYC).", "r²SCAN+rVV10 single point with density of states (20 atoms, 75 k-points, 600-point k-mesh for the density of states, spin-polarised): 78 s on 16 vCPUs (AMD EPYC).", "r²SCAN+rVV10+SOC single point with density of states (20 atoms, 75 k-points, 600-point k-mesh for the density of states): 2.1 min on 16 vCPUs (AMD EPYC).", "Together these used 2.4 vCPU-hours."]}}